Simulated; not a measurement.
{"formula": "Ca2MnO4", "space_group": "I4/mmm", "property": "quasiparticle band gap", "method": {"name": "G₀W₀ from r²SCAN, without phonons or spin–orbit coupling, but for the values that name the coupling", "program": "VASP 6.6.1", "known_error": "In our tests on 16 magnetic insulators of 3d metals, G₀W₀ from r²SCAN missed the measured gap, mostly an optical one, by 0.35 eV on average and by 1.1 at worst, and was usually too narrow."}, "notes": ["The d orbitals of Mn are filled as in the ground state, but neither r²SCAN nor G₀W₀ has a U.", "Whether the gap is direct is judged in the zone of the magnetic cell, which is twice as large as the crystal's primitive cell and folds its bands.", "Excitations within a partly filled d shell can absorb light far below this gap.", "VASP gives the quasiparticle levels, in the ground state's magnetic order, and our own scripts extrapolate them in k-points and basis and interpolate them between k-points.", "The remaining notes are on the crystal's structure and ground state.", "A real form can lie above another if it is made at high pressure or temperature. DFT can also misrank two forms, as r²SCAN puts rutile above anatase, and hcp Co above bcc.", "r²SCAN+U can choose the wrong magnetic order, or give one to a crystal that really has none."], "caution": "Some of these results are doubtful; see the notes after them.", "values": {"band_gap_eV": 2.81, "gap_type": "indirect, but nearly direct", "least_direct_gap_eV": 2.83, "numerical_error_eV": 0.07, "band_gap_with_spin_orbit_eV": 2.81, "band_gap_in_r²SCAN_eV": 1.29, "quasiparticle_weight_at_valence_top": 0.71, "quasiparticle_weight_at_conduction_bottom": 0.71}, "structure": {"cell": {"a": 3.692, "c": 11.815}, "sites": [["Ca", "4e", 0, 0, 0.3547], ["Mn", "2a", 0, 0, 0], ["O", "4c", 0, 0.5, 0], ["O", "4e", 0, 0, 0.1628]], "relaxed_in": "r²SCAN+U (U = 1.7 eV on Mn)", "starting_structure": "a calculated one from the Materials Project"}, "ground_state": {"method": "r²SCAN+U", "program": "our DFT code", "energy_above_hull_meV_per_atom": 7, "band_gap_eV": 1.4, "magnetic_order": "antiferromagnetic"}, "notes_on_the_results": {"notes": ["Other k-points, in another valley or along a flat band, lie so near an edge in energy that whether the gap is direct is too close to tell.", "By their charge within the atoms' spheres, the states at the top are 53% O p and 29% Mn d, and those at the bottom 90% Mn d. In these runs r²SCAN's own gap is 1.29 eV, and these two states lie 1.34 eV apart in it. The electrons' permittivity ε∞, in the RPA on r²SCAN's orbitals, is 5.6 on the finest mesh. The quasiparticles' weights Z are 0.71 at the top and 0.71 at the bottom.", "Convergence: meshes of 8, 15 and 27 k-points, with the screening and the empty bands cut off at 100 eV, put the two edge states 3.11 eV apart. Extrapolating the mesh changes that by −0.01 eV, and extrapolating the basis by −0.29 eV. These steps are numerical, and only their sum is G₀W₀'s gap. The basis's effect was found on a coarse mesh, with cutoffs of up to 350 eV, and carried to these states by a fit on their orbitals. The gap's numerical error is about ±0.07 eV, mostly from the basis.", "With spin–orbit coupling and the spins along c, the gap is 2.81 eV. The shifts are those of like states in self-consistent r²SCAN+U, at the edges' k-points and others near them in energy. That run has a U of 4 eV, starts from the collinear filling of the d orbitals, and tries no other.", "The remaining notes are on the crystal's structure and ground state.", "The crystal lies 7 meV per atom above another structure of this formula, one from the Materials Project in space group I4_1/acd."]}, "run_times": {"this_property": ["Our DFT code, r²SCAN+U single point with band energies (14 atoms, 256 k-points, bands at 11 k-points, spin-polarised): 13 s on 16 vCPUs (AMD EPYC)."]}}